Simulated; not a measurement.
{"formula": "Hg2SnSe4", "space_group": "I-4", "property": "electronic permittivity and Born charges", "method": {"name": "HSE06 perturbation theory, with the ions held, on the structure from r²SCAN+rVV10", "program": "dft", "known_error": "In our tests of HSE06 on 19 crystals without moments, the electronic permittivity was typically 2% from the measured one, and at worst 35% too low."}, "notes": ["The indices and the reflectance, at normal incidence, hold well below the gap and above the vibrations, and the polarisability is by Clausius and Mossotti's relation. A single permittivity is a mean over directions, and the single index and the reflectance follow from the mean electronic permittivity. The principal indices are listed lowest first, and the birefringence is their spread.", "Tensors have x along a and y in the plane of a and b, and a Born tensor is that of the atom at its site's listed position, with a row for each direction of the field. An element's sites are numbered in the structure's order.", "The structure's stability wasn't tested in HSE06.", "The values leave out spin–orbit coupling.", "The remaining notes are on the crystal's structure and ground state.", "Without spin–orbit coupling, a narrow gap in r²SCAN+rVV10 of a compound of Sb, Te, Hg or Tl can be too wide as well as too narrow.", "With spin–orbit coupling a gap in r²SCAN+rVV10 is usually too narrow, so it needn't be nearer the real one than the gap without."], "caution": "Some of these results are doubtful; see the notes after them.", "values": {"electronic_permittivity": 8.5, "refractive_index": 2.92, "principal_refractive_indices": [2.888, 2.93, 2.93], "birefringence": 0.042, "reflectance_below_the_gap": 0.239, "electronic_polarisability_Å3_per_formula_unit": 33.6, "electronic_permittivity_tensor": [[8.59, 0, 0], [0, 8.59, 0], [0, 0, 8.34]], "born_charges_e": [{"site": "Hg1", "mean": 2.76, "tensor": [[2.95, -0.44, 0], [0.44, 2.95, 0], [0, 0, 2.38]]}, {"site": "Hg2", "mean": 2.72, "tensor": [[2.58, -0.06, 0], [0.06, 2.58, 0], [0, 0, 3.0]]}, {"site": "Sn", "mean": 3.09, "tensor": [[3.13, 0.89, 0], [-0.89, 3.13, 0], [0, 0, 3.0]]}, {"site": "Se", "mean": -2.14, "tensor": [[-2.37, -0.73, -0.45], [-0.54, -1.96, 0.43], [-0.3, 0.41, -2.1]]}]}, "structure": {"cell": {"a": 5.821, "c": 11.62}, "sites": [["Hg", "2a", 0, 0, 0], ["Hg", "2c", 0, 0.5, 0.25], ["Sn", "2b", 0, 0, 0.5], ["Se", "8g", 0.2069, 0.2734, 0.637]], "relaxed_in": "r²SCAN+rVV10", "starting_structure": "a measured one from the Crystallography Open Database"}, "ground_state": {"method": "r²SCAN+rVV10", "program": "dft", "energy_above_hull_meV_per_atom": 12, "magnetic_order": "none"}, "notes_on_the_results": {"notes": ["Where the gap without exact exchange is narrow or closed, as it is here, HSE06's electronic permittivity can be far off."]}, "run_times": {"this_property": ["HSE06 single point (7 atoms, 4×4×4 k-mesh): 24 s on 16 vCPUs (AMD EPYC).", "HSE06 DFPT permittivity and Born charges with their ground state (7 atoms, 4×4×4 k-mesh, 8×8×8 non-uniform k-mesh for the field's response in a reduced basis, 3×3×3 k-mesh for the exact exchange in that response): 14 min on 32 vCPUs (AMD EPYC).", "Together these used 7.4 vCPU-hours."]}}